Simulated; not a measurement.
{"formula": "Na3Cr2P3S12", "space_group": "P2_1/c", "property": "relaxed structure and formation energy", "method": {"name": "r²SCAN", "program": "dft", "known_error": "On compounds other than oxides and halides in our tests, it missed measured formation enthalpies by 0.06 eV per atom and volumes by 1.6% on average. Its competing phases and elements may have used any of our builds. Put on one zero, their energies agreed within 0.13 meV per atom in nine of ten, but about one magnetic run in fifty ended in another state."}, "notes": ["DFT took every step of the relaxation. No distortion of lower symmetry was looked for, except any that an order of spins or orbitals brings, so the crystal may be unstable against one.", "The hull is built from a list of measured and predicted phases of these elements, in the same method. Most of those were relaxed by a learned potential and then loosely by DFT, which in a few left the potential's cell as it was.", "In our tests the cohesive energies of 22 transition metals missed by 0.4 eV per atom on average, and a compound carries its elements' errors in proportion.", "A label such as Na1 counts that element's sites, in the structure's order.", "Our list of phases has no other structure of this formula, so none was compared.", "Its gap is called direct or indirect in the zone of the magnetic cell, which is twice as large as the crystal's primitive cell and folds its bands.", "r²SCAN can choose the wrong magnetic order, or give one to a crystal that really has none."], "caution": "Some of these results are doubtful; see the notes after them.", "values": {"formation_energy_eV_per_atom": -0.823, "energy_above_hull_meV_per_atom": 0, "cohesive_energy_eV_per_atom": 3.61, "band_gap_eV": 2.15, "gap_is_direct": false, "least_direct_gap_eV": 2.16, "density_g_per_cm3": 2.25, "volume_Å3_per_atom": 24.02, "magnetic_order": "antiferromagnetic", "kind_of_order_is_decided_in_this_method": true, "net_moment_μB_per_formula_unit": 0.0, "dimensions_of_bonding": 3, "is_polar": false, "nearest_neighbours_Å": {"P–S": 1.98, "Cr–S": 2.38, "Na–S": 2.87}, "neighbours": {"Na1": "6 S at 2.88 to 3.40 Å [2 more S at 4.06 to 4.17 Å]", "Na2": "5 S at 2.92 to 3.02 Å", "Na3": "6 S at 2.87 to 3.36 Å [2 more S at 3.73 to 3.81 Å]", "Cr1 and Cr2": "6 S at 2.38 to 2.48 Å [CrS₆ octahedron, angles 82 to 103°]", "P1, P2 and P3": "4 S at 1.98 to 2.11 Å", "S1, S2 and S11": "1 P at 2.05 to 2.06 Å, 1 Cr at 2.40 to 2.44 Å (P–S–Cr 87 to 89°) and 2 Na at 2.95 to 3.23 Å", "S3": "1 P at 2.10 Å and 2 Cr at 2.46 Å", "S4, S5 and S12": "1 P at 2.04 to 2.06 Å, 1 Cr at 2.38 to 2.41 Å (P–S–Cr 86 to 89°) and 1 Na at 2.90 to 2.95 Å", "S6": "1 P at 2.00 Å and 3 Na (1 at 2.87, 1 at 2.91 and 1 at 2.96 Å)", "S7": "1 P at 1.98 Å and 2 Na at 2.88 and 2.93 Å", "S8": "1 P at 2.03 Å and 1 Cr at 2.38 Å (P–S–Cr 87°)", "S9": "1 P at 2.04 Å, 1 Cr at 2.43 Å (P–S–Cr 86°) and 1 Na at 3.36 Å", "S10": "1 P at 2.11 Å, 2 Cr at 2.47 and 2.48 Å and 2 Na at 3.31 and 3.40 Å"}, "shortest_distances_of_other_pairs_Å": {"Na–P": 3.47, "Cr–Cr": 3.6}, "lowest_mixture_of_other_formulas": [{"formula": "NaCrP2S6", "space_group": "Fdd2", "share_of_atoms": 0.5, "formation_energy_eV_per_atom": -0.734, "structure_is_from": "the Materials Project"}, {"formula": "Na4P2S6", "space_group": "C2/m", "share_of_atoms": 0.3, "formation_energy_eV_per_atom": -1.012, "structure_is_from": "the Materials Project"}, {"formula": "Cr2S3", "space_group": "R-3", "share_of_atoms": 0.125, "formation_energy_eV_per_atom": -1.044, "structure_is_from": "the Materials Project"}, {"formula": "S", "share_of_atoms": 0.075}], "energy_above_that_mixture_meV_per_atom": -22}, "measured": ["Measured at an unlisted temperature: a = 9.735 Å, b = 11.172 Å, c = 19.250 Å and β = 115.66° (Coste et al., Journal of Solid State Chemistry 162, 195, 2001; COD 1525824). The relaxed volume is 1.8% larger. In the measured cell, the relaxed fractional coordinates put every atom within 0.20 Å of its measured place.", "Measured: volume 23.59 Å³/atom (diffraction)."], "structure": {"cell": {"a": 9.797, "b": 11.287, "c": 19.361, "beta": 116.14}, "sites": [["Na", "4e", 0.2008, 0.0779, 0.1553], ["Na", "4e", 0.205, 0.0875, 0.4509], ["Na", "4e", 0.2955, 0.1174, 0.7969], ["Cr", "4e", 0.2866, 0.7317, 0.2111], ["Cr", "4e", 0.3, 0.7237, 0.4001], ["P", "4e", 0.0277, 0.6379, 0.2484], ["P", "4e", 0.2859, 0.7421, 0.5545], ["P", "4e", 0.4367, 0.1845, 0.6364], ["S", "4e", 0.1115, 0.564, 0.1782], ["S", "4e", 0.1224, 0.5575, 0.3544], ["S", "4e", 0.132, 0.6947, 0.7732], ["S", "4e", 0.1457, 0.6605, 0.5936], ["S", "4e", 0.16, 0.6704, 0.9538], ["S", "4e", 0.1995, 0.1436, 0.3004], ["S", "4e", 0.2122, 0.1943, 0.5907], ["S", "4e", 0.4094, 0.6449, 0.1414], ["S", "4e", 0.4156, 0.6293, 0.5255], ["S", "4e", 0.4563, 0.648, 0.3379], ["S", "4e", 0.4648, 0.6071, 0.7562], ["S", "4e", 0.4794, 0.6154, 0.9343]], "relaxed_in": "r²SCAN", "before_relaxation": {"source": "a measured one from the Crystallography Open Database", "space_group": "P2_1/c", "cell": {"a": 9.735, "b": 11.172, "c": 19.25, "beta": 115.66}, "sites": [["Na", "4e", 0.188, 0.0832, 0.1447], ["Na", "4e", 0.2106, 0.085, 0.4493], ["Na", "4e", 0.2995, 0.1271, 0.7962], ["Cr", "4e", 0.2833, 0.7319, 0.2113], ["Cr", "4e", 0.2961, 0.7196, 0.3997], ["P", "4e", 0.0258, 0.6315, 0.2489], ["P", "4e", 0.2799, 0.7383, 0.5534], ["P", "4e", 0.4422, 0.1824, 0.6368], ["S", "4e", 0.1107, 0.5618, 0.1775], ["S", "4e", 0.1248, 0.5495, 0.3545], ["S", "4e", 0.1253, 0.6974, 0.7733], ["S", "4e", 0.1391, 0.6585, 0.5941], ["S", "4e", 0.1519, 0.6753, 0.9529], ["S", "4e", 0.2007, 0.1344, 0.2976], ["S", "4e", 0.2174, 0.1872, 0.5912], ["S", "4e", 0.4075, 0.6482, 0.1396], ["S", "4e", 0.409, 0.6224, 0.5247], ["S", "4e", 0.456, 0.6471, 0.3376], ["S", "4e", 0.459, 0.604, 0.7566], ["S", "4e", 0.4722, 0.6157, 0.9345]]}}, "notes_on_the_results": {"notes": ["Through its 6 S, Na1 shares edges with 1 Na, 1 Cr and 2 P, and corners with 4 Na (Na–S–Na 94 to 153°), 3 Cr and 2 P. Through its 5 S, Na2 shares edges with 2 P, and corners with 4 Na (Na–S–Na 111 to 153°), 3 Cr and 1 P. Through its 6 S, Na3 shares edges with 1 Na, 2 Cr and 1 P, and corners with 4 Na (Na–S–Na 94 to 138°), 2 Cr and 4 P. Through its 6 S, Cr1 shares edges with 2 Na, 1 Cr and 3 P, and corners with 3 Na. Through its 6 S, Cr2 shares edges with 1 Na, 1 Cr and 3 P, and corners with 5 Na. Through its 4 S, P1 shares edges with 3 Na and 2 Cr, and a corner with 1 Na. Through its 4 S, P2 shares edges with 2 Cr, and corners with 3 Na. Through its 4 S, P3 shares edges with 2 Na and 2 Cr, and corners with 3 Na.", "Started from a learned potential's guess instead, DFT ends with 16 of the 80 atoms over 0.15 Å from the places that are given, by up to 0.52 Å for Na. That is 6 meV lower for all 80 atoms together.", "The formation energy is relative to bcc Na, antiferromagnetic bcc Cr, black P (measured enthalpies usually start from red P or else from white P, which lies higher) and orthorhombic S₈.", "The relaxed crystal is itself among the listed phases, one from the Materials Project, and the Materials Project or the COD lists a sample in its space group.", "Without a U, the gap in r²SCAN of a compound with moments on an open d shell can be several times too narrow."]}, "run_times": {"relaxation_and_ground_state": ["The learned potential PET-OMat, first guess at the structure, which DFT may not use (80 atoms): 25 s on 4 vCPUs (AMD EPYC).", "r²SCAN single point, 101 runs: from 18 s (80 atoms, 6 k-points, spin-polarised, light settings) to 2.8 min (160 atoms, 12 k-points, spin-polarised) on 16 vCPUs, summing to 66 min.", "r²SCAN relaxation, 3 runs (80 atoms, spin-polarised): from 49 s (4 k-points, 6 steps) to 85 s (6 k-points, 8 steps) on 16 vCPUs (AMD EPYC), summing to 3.3 min.", "r²SCAN single point with band energies, 3 runs (160 atoms, 12 k-points, spin-polarised): from 6.3 min (bands at 17 k-points) to 9.7 min (bands at 41 k-points) on 16 vCPUs (AMD EPYC), summing to 24 min.", "Together these used 25 vCPU-hours."]}}